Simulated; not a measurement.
{"formula": "DyAu3Al7", "space_group": "R-3c", "property": "relaxed structure and formation energy", "method": {"name": "r²SCAN", "program": "our DFT code", "known_error": "On compounds of trivalent lanthanides with 4f in the core in our tests, it missed measured volumes by 1.5% and five formation enthalpies by 0.1 eV per atom on average. Its competing phases and elements may have used one too. Put on one zero, their energies agreed within 0.13 meV per atom in nine of ten, but about one magnetic run in fifty ended in another state."}, "notes": ["A learned potential took the relaxation's first steps, and DFT finished it. No distortion of lower symmetry was looked for, except any that an order of spins or orbitals brings, so the crystal may be unstable against one.", "The values with spin–orbit coupling rest on a further run, with no atom moved. All the others leave it out. The coupling's change in the states at the Fermi level is from a coarse mesh of k-points, which in our tests left it up to 0.06 per eV per atom off.", "The hull is built from a list of measured and predicted phases of these elements, in the same method. Most of those were relaxed by a learned potential and then loosely by DFT, which in a few left the potential's cell as it was.", "The states at the Fermi level are averaged over about 0.1 eV.", "A label such as Al1 counts that element's sites, in the structure's order.", "The formation energy is relative to hcp Dy (taken without spin, though weak 5d moments would lower it by about 20 meV per atom), fcc Au and fcc Al.", "Our list of phases has no other structure of this formula, so none was compared.", "Dy is calculated as trivalent, with its 4f electrons held in the core, so their moment and levels are left out. Its PAW file is pslibrary's, regenerated with an added f projector that was set by agreement with VASP.", "Holding 4f in the core leaves false steps in formation energy from one lanthanide to the next. The energy above the hull mostly cancels these steps. A frozen 4f shell overstates the lanthanides' contraction. In our r²SCAN tests against measured cells, insulators' volumes were typically 2% too large with Pr or Nd and 1 to 2% too small with Dy to Tm, against 0.5% too large with Y, La or Lu.", "Its values with spin–orbit coupling are our DFT code's without it, plus the changes that VASP finds in r²SCAN, since our DFT code can't add it with our PAW files that hold 4f electrons in the core."], "values": {"formation_energy_eV_per_atom": -0.564, "energy_above_hull_meV_per_atom": 0, "band_gap_eV": 0.0, "states_at_fermi_level_per_eV_per_atom": 0.18, "unenhanced_sommerfeld_coefficient_mJ_per_K2_per_mol_of_atoms": 0.42, "density_g_per_cm3": 7.99, "volume_Å3_per_atom": 17.8, "magnetic_order_without_4f_moments": "none", "formation_energy_with_spin_orbit_eV_per_atom": -0.567, "band_gap_with_spin_orbit_eV": 0.0, "states_at_fermi_level_with_spin_orbit_per_eV_per_atom": 0.18, "dimensions_of_bonding": 3, "is_polar": false, "nearest_neighbours_Å": {"Au–Al": 2.57, "Dy–Au": 3.23}, "neighbours": {"Dy": "6 Au at 3.23 Å and 12 Al (6 at 3.29 and 6 at 3.36 Å)", "Au": "7 Al at 2.57 to 2.65 Å and 2 Dy at 3.23 Å", "Al1": "3 Au at 2.62 Å and 6 Al at 2.86 Å", "Al2": "3 Au (1 at 2.57, 1 at 2.59 and 1 at 2.65 Å), 5 Al at 2.79 to 2.88 Å and 2 Dy at 3.29 and 3.36 Å"}, "lowest_mixture_of_other_formulas": [{"formula": "AuAl2", "space_group": "Fm-3m", "share_of_atoms": 0.545, "formation_energy_eV_per_atom": -0.483, "structure_is_from": "the Materials Project"}, {"formula": "DyAuAl3", "space_group": "I4mm", "share_of_atoms": 0.455, "formation_energy_eV_per_atom": -0.65, "structure_is_by_analogy": true}], "energy_above_that_mixture_meV_per_atom": -5}, "measured": ["Measured at an unlisted temperature: a = 8.031 Å and c = 20.952 Å (Latturner et al., Journal of Solid State Chemistry 170, 48, 2003; COD 1534428). The relaxed volume is 0.4% larger. In the measured cell, the relaxed fractional coordinates put every atom within 0.02 Å of its measured place.", "Measured: volume 17.73 Å³/atom (diffraction)."], "structure": {"cell": {"a": 8.048, "c": 20.946}, "sites": [["Dy", "6b", 0, 0, 0], ["Au", "18e", 0.3251, 0, 0.25], ["Al", "6a", 0, 0, 0.25], ["Al", "36f", 0.01, 0.205, 0.1371]], "relaxed_in": "r²SCAN", "before_relaxation": {"source": "a measured one from the Crystallography Open Database", "space_group": "R-3c", "cell": {"a": 8.031, "c": 20.952}, "sites": [["Dy", "6b", 0, 0, 0], ["Au", "18e", 0.3253, 0, 0.25], ["Al", "6a", 0, 0, 0.25], ["Al", "36f", 0.0107, 0.2076, 0.137]]}}, "notes_on_the_results": {"notes": ["The relaxed crystal is itself among the listed phases, one from the Materials Project, and the Materials Project or the COD lists a sample in its space group.", "No lower state came from starting with parallel spins."]}, "run_times": {"relaxation_and_ground_state": ["The learned potential PET-OMat, first guess at the structure, which DFT may not use (22 atoms): 13 s on 4 vCPUs (AMD EPYC).", "Our DFT code, r²SCAN single point, 2 runs (22 atoms): 15 s (3×3×3 k-mesh, spin-polarised) and 15 s (108 k-points, light settings) on 4 vCPUs (AMD EPYC).", "Our DFT code, r²SCAN single point, 3 runs (22 atoms): from 10 s (108 k-points, spin-polarised, light settings) to 12 s (6×6×6 k-mesh) on 16 vCPUs (AMD EPYC), summing to 34 s.", "Our DFT code, r²SCAN relaxation (22 atoms, 100 k-points, 5 steps): 12 s on 16 vCPUs (AMD EPYC).", "Our DFT code, r²SCAN single point with band energies (22 atoms, 5×5×5 k-mesh, bands at 65 k-points): 16 s on 16 vCPUs (AMD EPYC)."]}}